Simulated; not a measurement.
{"formula": "RhGeO4", "space_group": "Cmmm", "property": "electric field gradients and quadrupole couplings", "method": {"name": "r²SCAN", "program": "dft", "known_error": "In our tests on 74 crystals, none a known magnet or with a U, 83 quadrupole couplings lay typically 10% from the measured ones, but small ones can be far off, and in four salts with nearly degenerate d orbitals Fe's Mössbauer splittings were mostly 1.6 to 3 times too large."}, "notes": ["The gradients are for atoms at rest. Vzz is the tensor's principal value of largest size. A coupling is the size of eQVzz/h, for the isotope's tabulated quadrupole moment Q (Stone, IAEA, INDC(NDS)-0833, 2021). A site's number counts its element's sites in the structure's order.", "The gradients are those of the magnetic state, whose order, uneven filling of the orbitals or slight distortion can give a site a gradient or an asymmetry that the structure's symmetry forbids. Where it makes a site's atoms differ, the largest is given. An NQR line leaves out the hyperfine field of that order, which would split it.", "The remaining notes are on the crystal's structure and ground state.", "Without a U, r²SCAN can turn an insulating oxide or halide with moments into a metal.", "r²SCAN can give a metal moments that are too large, or that the real one lacks, and can choose the wrong order."], "caution": "Some of these results are doubtful; see the notes after them.", "values": {"sites": {"Rh": {"Vzz_1e21_V_per_m2": 9.15, "asymmetry": 0.76}, "Ge": {"Vzz_1e21_V_per_m2": 3.04, "asymmetry": 0.78, "isotope": "73Ge", "quadrupole_coupling_size_MHz": 14.4, "highest_NQR_line_MHz": 2.28}, "O1": {"Vzz_1e21_V_per_m2": -8.62, "asymmetry": 0.43, "Vzz_axis": "along b", "isotope": "17O", "quadrupole_coupling_size_MHz": 5.34, "highest_NQR_line_MHz": 1.55}, "O2": {"Vzz_1e21_V_per_m2": -13.0, "asymmetry": 0.12, "Vzz_axis": "along a", "isotope": "17O", "quadrupole_coupling_size_MHz": 8.06, "highest_NQR_line_MHz": 2.41}}}, "structure": {"cell": {"a": 6.317, "b": 6.34, "c": 2.979}, "sites": [["Rh", "2a", 0, 0, 0], ["Ge", "2c", 0.5, 0, 0.5], ["O", "4h", 0.2008, 0, 0.5], ["O", "4i", 0, 0.3132, 0]], "relaxed_in": "r²SCAN", "starting_structure": "a calculated one from the Open Quantum Materials Database"}, "ground_state": {"method": "r²SCAN", "program": "dft", "energy_above_hull_meV_per_atom": 69, "magnetic_order": "antiferromagnetic"}, "notes_on_the_results": {"notes": ["By Löwdin's projections, O1's p orbital along the axis of Vzz holds 1.76 electrons, and the two across it 1.57 each on average; O2's p orbital along the axis of Vzz holds 1.86 electrons, and the two across it 1.56 each on average. These counts move charge from anions to cations, so they compare only between sites with like neighbours, and to about 0.03 electron. In our tests such counts followed large changes of a gradient, but not always those of about 10%.", "At Rh and Ge, a coarser mesh of k-points may change the gradient by up to a quarter, or by 0.04 × 10²¹ V/m² where it is small.", "The remaining notes are on the crystal's structure and ground state.", "Another structure of this formula, one from Alexandria in space group I4_1md, lies 47 meV per atom below the crystal.", "The ground state leaves out spin–orbit coupling, which is strong on Rh, and can change or remove the moments, and with them the order and any gap."]}, "run_times": {"this_property": ["r²SCAN single point with electric field gradients, 2 runs (12 atoms, spin-polarised): 24 s (704 k-points) and 34 s (1,500 k-points) on 16 vCPUs (Intel Xeon).", "r²SCAN single point (12 atoms, 720 k-points, spin-polarised): 14 s on 16 vCPUs (AMD EPYC).", "Together these used 19 vCPU-minutes."]}}